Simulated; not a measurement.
{"formula": "Rb3NaS2", "space_group": "Ibam", "property": "Bader charges", "method": {"name": "r²SCAN+rVV10, with Bader's analysis of the density", "program": "our DFT code", "known_error": "In our tests on over 100 crystals, our DFT code's and VASP's mean charges of an element differed by 0.01 e in the median, and by about 0.3 e at most, in perchlorates, where our DFT code's match a calculation with all the electrons."}, "notes": ["A Bader charge is not an oxidation state: in a salt it's usually smaller, and in an alloy it also counts how the atoms share the space.", "Our own script averages the atoms' charges, and gives any maximum of the density on a bond between two like atoms of a non-metal or metalloid to those atoms.", "The remaining notes are on the crystal's structure and ground state.", "The gap in r²SCAN+rVV10 is typically 20 to 30% too narrow, by our tests."], "structure": {"cell": {"a": 7.541, "b": 15.125, "c": 6.767}, "sites": [["Rb", "4a", 0, 0, 0.25], ["Rb", "8j", 0.2043, 0.32, 0], ["Na", "4b", 0.5, 0, 0.25], ["S", "8j", 0.21, 0.6091, 0]], "relaxed_in": "r²SCAN+rVV10", "starting_structure": "a calculated one from the Alexandria database"}, "values": {"mean_charges_e": {"Rb": 0.77, "Na": 0.82, "S": -1.56}, "mean_basin_volumes_Å3": {"Rb": 30.3, "Na": 10.0, "S": 45.1}}, "ground_state": {"method": "r²SCAN+rVV10", "program": "our DFT code", "energy_above_hull_meV_per_atom": 41, "magnetic_order": "none"}, "run_times": {"this_property": ["Our DFT code, r²SCAN+rVV10 single point with Bader charges (12 atoms, 96 k-points): 26 s on 4 vCPUs (Intel Xeon)."]}}